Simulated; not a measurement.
{"formula": "LiZnI3", "space_group": "P-1", "property": "electric field gradients and quadrupole couplings", "method": {"name": "r²SCAN+rVV10", "program": "dft", "known_error": "In our tests on 74 crystals, 83 quadrupole couplings of various elements lay typically 10% from the measured ones, and within 25% four times in five, though small ones can be far off."}, "notes": ["The gradients are for atoms at rest. Vzz is the tensor's principal value of largest size. A coupling is the size of eQVzz/h, for the isotope's tabulated quadrupole moment Q (Stone, IAEA, INDC(NDS)-0833, 2021). A site's number counts its element's sites in the structure's order.", "Spin–orbit coupling is left out, which can move the gradients at and beside I. In our tests it moved some heavy elements' by next to nothing, and Bi's in Bi₂Se₃ by over half.", "The remaining notes are on the crystal's structure and ground state.", "The gap of a halide in r²SCAN+rVV10 is typically 25 to 35% too narrow, by our tests.", "With spin–orbit coupling a gap in r²SCAN+rVV10 is usually too narrow, so it needn't be nearer the real one than the gap without."], "caution": "The crystal's structure or ground state is in some doubt; see the notes after the results.", "values": {"sites": {"Li": {"Vzz_1e21_V_per_m2": -0.062, "asymmetry": 0.48, "isotope": "7Li", "quadrupole_coupling_size_MHz": 0.06, "highest_NQR_line_MHz": 0.031}, "Zn": {"Vzz_1e21_V_per_m2": -3.83, "asymmetry": 0.54, "isotope": "67Zn", "quadrupole_coupling_size_MHz": 11.3, "highest_NQR_line_MHz": 3.22}, "I1": {"Vzz_1e21_V_per_m2": 30.5, "asymmetry": 0.33, "Vzz_axis": "towards a neighbouring Zn", "isotope": "127I", "quadrupole_coupling_size_MHz": 508, "highest_NQR_line_MHz": 149}, "I2": {"Vzz_1e21_V_per_m2": -28.5, "asymmetry": 0.21, "Vzz_axis": "at 83° to its shortest bond (to Zn)", "isotope": "127I", "quadrupole_coupling_size_MHz": 473, "highest_NQR_line_MHz": 141}, "I3": {"Vzz_1e21_V_per_m2": 41.5, "asymmetry": 0.43, "Vzz_axis": "towards a neighbouring Zn", "isotope": "127I", "quadrupole_coupling_size_MHz": 690, "highest_NQR_line_MHz": 200}}}, "structure": {"cell": {"a": 7.585, "b": 7.54, "c": 7.154, "alpha": 91.98, "beta": 89.44, "gamma": 119.42}, "sites": [["Li", "2i", 0.1892, 0.1568, 0.1446], ["Zn", "2i", 0.1863, 0.5142, 0.8551], ["I", "2i", 0.1747, 0.1736, 0.7546], ["I", "2i", 0.1716, 0.518, 0.2324], ["I", "2i", 0.4762, 0.8341, 0.7274]], "relaxed_in": "r²SCAN+rVV10", "starting_structure": "a calculated one from the Alexandria database"}, "ground_state": {"method": "r²SCAN+rVV10", "program": "dft", "energy_above_hull_meV_per_atom": 37, "magnetic_order": "none"}, "notes_on_the_results": {"notes": ["By Löwdin's projections, I1's p orbital along the axis of Vzz holds 1.75 electrons, and the two across it 1.92 each on average; I2's p orbital along the axis of Vzz holds 1.93 electrons, and the two across it 1.80 each on average; I3's p orbital along the axis of Vzz holds 1.70 electrons, and the two across it 1.94 each on average. These counts move charge from anions to cations, so they compare only between sites with like neighbours, and to about 0.03 electron. In our tests such counts followed large changes of a gradient, but not always those of about 10%.", "The remaining notes are on the crystal's structure and ground state.", "The crystal's relaxation moved far from the starting structure."]}, "run_times": {"this_property": ["r²SCAN+rVV10 single point with electric field gradients (10 atoms, 120 k-points): 15 s on 16 vCPUs (Intel Xeon).", "r²SCAN+rVV10 single point (10 atoms, 120 k-points): 25 s on 16 vCPUs (Intel Xeon).", "Together these used 11 vCPU-minutes."]}}